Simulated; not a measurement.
{"formula": "Co8Si", "space_group": "I4/mmm", "property": "magnetic moments under pressure", "method": {"name": "r²SCAN, from cells of slightly less and more volume with the shape and atoms relaxed, at 0 K", "program": "dft", "known_error": "In our tests of r²SCAN on three strongly magnetic metals, the net moment's fall with pressure was within 12% of the measured one in two of them, but three times too small in YFe₂, and in 29 crystals whose d ln m/d ln V was 1 or more, another meta-GGA found no magnetic order in half, and typically differed by a factor of two in the rest."}, "notes": ["The remaining notes are on the crystal's structure and ground state.", "r²SCAN puts the magnetic metals Cr, Fe and Co too low in energy beside many of their compounds, so one that has been made can seem unstable, most of all where that element is among its competing phases.", "r²SCAN can give a metal moments that are too large, or that the real one lacks, and can choose the wrong order."], "values": {"log_moment_slope_with_log_volume": 0.53, "hydrostatic_bulk_modulus_GPa": 196}, "structure": {"cell": {"a": 7.429, "c": 3.535}, "sites": [["Co", "8h", 0.3322, 0.3322, 0], ["Co", "8i", 0.336, 0, 0], ["Si", "2a", 0, 0, 0]], "relaxed_in": "r²SCAN", "starting_structure": "a calculated one from the Alexandria database"}, "ground_state": {"method": "r²SCAN", "program": "dft", "energy_above_hull_meV_per_atom": 55, "magnetic_order": "ferromagnetic"}, "notes_on_the_results": {"notes": ["With 2% less and more volume (steps of 0.02 in ln V), and the shape and atoms relaxed, in the same magnetic order, the pressure changes by +4.00 and −3.83 GPa, which is a bulk modulus of 196 GPa. Each 1% of volume changes a by 0.34% and c by 0.31%.", "The integral of the spin density's size, which is 1.74 μB per atom, changes by −1.06% when squeezed and by +1.04% when stretched, so d ln m/d ln V is 0.53. The net moment changes by −0.170 and +0.148 μB per formula unit."]}, "run_times": {"this_property": ["r²SCAN relaxation in a fixed cell, 7 runs (9 atoms, 1,029 k-points, spin-polarised): from 17 s (1 step) to 28 s (3 steps) on 16 vCPUs (AMD EPYC), summing to 2.9 min."]}}